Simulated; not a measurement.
{"formula": "ScHfCo2", "space_group": "P4/mmm", "property": "relaxed structure and formation energy", "method": {"name": "r²SCAN", "program": "dft", "known_error": "On magnetic metals in our tests, it missed measured formation enthalpies by 0.08 eV per atom and volumes by 2% on average. Its competing phases and elements may have used any of our builds. Put on one zero, their energies agreed within 0.13 meV per atom in nine of ten, but about one magnetic run in fifty ended in another state."}, "notes": ["A learned potential took the relaxation's first steps, and DFT finished it. No distortion of lower symmetry was looked for, except any that an order of spins or orbitals brings, so the crystal may be unstable against one.", "The values with spin–orbit coupling rest on a further run, with no atom moved and the spins started along c. All the others leave it out.", "The hull is built from a list of measured and predicted phases of these elements, in the same method. Most of those were relaxed by a learned potential and then loosely by DFT, which in a few left the potential's cell as it was.", "In our tests the cohesive energies of 22 transition metals missed by 0.4 eV per atom on average, and a compound carries its elements' errors in proportion.", "The states at the Fermi level are averaged over about 0.1 eV.", "The formation energy is relative to hcp Sc (ferromagnetic in r²SCAN, unlike the real metal; the moments lower that metal by about 40 meV per Sc atom), hcp Hf and ferromagnetic fcc Co (lower in r²SCAN than its usual form).", "r²SCAN puts the magnetic metals Cr, Fe and Co too low in energy beside many of their compounds, so one that has been made can seem unstable, most of all where that element is among its competing phases. In our tests, the formation energies of CoSb, Co₂P, Zr₂Co, HfCo₂, FeGe, FeSi and Cr₃Si lay about 0.1 to 0.2 eV per atom above measured ones, but those of Pt's alloys with Cr or Fe (CrPt₃, FePt, FePt₃ and Fe₃Pt) lay about as far below.", "r²SCAN can give a metal moments that are too large, or that the real one lacks, and can choose the wrong order."], "caution": "Some of these results are doubtful; see the notes after them.", "structure": {"cell": {"a": 3.153, "c": 6.323}, "sites": [["Sc", "1a", 0, 0, 0], ["Hf", "1b", 0, 0, 0.5], ["Co", "2h", 0.5, 0.5, 0.259]], "relaxed_in": "r²SCAN", "before_relaxation": {"source": "a calculated one from the Open Quantum Materials Database", "space_group": "P4/mmm", "cell": {"a": 3.135, "c": 6.279}, "sites": [["Sc", "1a", 0, 0, 0], ["Hf", "1b", 0, 0, 0.5], ["Co", "2h", 0.5, 0.5, 0.2594]]}}, "values": {"formation_energy_eV_per_atom": -0.387, "energy_above_hull_meV_per_atom": 0, "cohesive_energy_eV_per_atom": 5.35, "band_gap_eV": 0.0, "states_at_fermi_level_per_eV_per_atom": 0.35, "unenhanced_sommerfeld_coefficient_mJ_per_K2_per_mol_of_atoms": 0.83, "density_g_per_cm3": 9.02, "volume_Å3_per_atom": 15.71, "magnetic_order": "ferromagnetic", "kind_of_order_is_decided_in_this_method": true, "net_moment_μB_per_formula_unit": 1.14, "formation_energy_with_spin_orbit_eV_per_atom": -0.392, "band_gap_with_spin_orbit_eV": 0.0, "states_at_fermi_level_with_spin_orbit_per_eV_per_atom": 0.37, "dimensions_of_bonding": 3, "is_polar": false, "nearest_neighbours_Å": {"Hf–Co": 2.7, "Sc–Co": 2.77}, "neighbours": {"Sc": "8 Co at 2.77 Å, 4 Sc at 3.15 Å and 2 Hf at 3.16 Å", "Hf": "8 Co at 2.70 Å, 4 Hf at 3.15 Å and 2 Sc at 3.16 Å", "Co": "4 Hf at 2.70 Å, 4 Sc at 2.77 Å and 5 Co (1 at 3.05 and 4 at 3.15 Å)"}, "lowest_mixture_of_other_formulas": [{"formula": "ScHf2Co3", "space_group": "P4/mmm", "share_of_atoms": 0.5, "formation_energy_eV_per_atom": -0.399, "structure_is_from": "Alexandria"}, {"formula": "Sc2HfCo3", "space_group": "P4/mmm", "share_of_atoms": 0.5, "formation_energy_eV_per_atom": -0.359, "structure_is_from": "OQMD"}], "energy_above_that_mixture_meV_per_atom": -8}, "notes_on_the_results": {"notes": ["Learned potentials relaxed some other structures of this formula and put them higher, and DFT didn't calculate them, so one may still be lower. The nearest is in space group Fm-3m, and is estimated to lie about 10 meV per atom higher.", "The relaxed crystal is itself among the listed phases, one from Alexandria."]}, "run_times": {"relaxation_and_ground_state": ["The learned potential PET-OMat, first guess at the structure, which DFT may not use (4 atoms): 7 s on 4 vCPUs (Intel Xeon).", "r²SCAN single point, 15 runs: from 4 s (4 atoms, 486 k-points, light settings) to 20 s (8 atoms, 256 k-points, spin-polarised, light settings) on 4 vCPUs (AMD EPYC), summing to 3.0 min.", "r²SCAN single point (8 atoms, 720 k-points, spin-polarised): 19 s on 16 vCPUs (AMD EPYC).", "r²SCAN relaxation (4 atoms, 576 k-points, spin-polarised, 6 steps): 21 s on 4 vCPUs (AMD EPYC).", "r²SCAN relaxation, 4 runs (spin-polarised): from 14 s (8 atoms, 288 k-points, 5 steps) to 27 s (8 atoms, 720 k-points, 4 steps) on 16 vCPUs (AMD EPYC), summing to 81 s.", "r²SCAN single point with band energies (4 atoms, 3,388 k-points, bands at 306 k-points, spin-polarised): 19 s on 16 vCPUs (AMD EPYC).", "r²SCAN single point with density of states (4 atoms, 2,250 k-points, spin-polarised): 31 s on 4 vCPUs (AMD EPYC).", "r²SCAN+SOC single point with density of states (4 atoms, 2,250 k-points): 22 s on 16 vCPUs (AMD EPYC).", "Together these used 54 vCPU-minutes."]}}